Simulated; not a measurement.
{"formula": "LaMnInTe3", "space_group": "Cmcm", "property": "magnetic ordering temperature, exchange couplings and magnons", "method": {"name": "r²SCAN linear response, with a classical Monte Carlo", "program": "The DFT code and UppASD 6.0.2"}, "notes": ["These values belong to the calculated collinear order, which may well not be the real one, and another order would have others.", "The spins are turned slightly, with all the electrons free to relax, and the energy is mapped on E = −Σ J e·e over pairs of unit vectors, so a positive J favours parallel spins.", "The model leaves out anisotropy, which can hold a collinear order against a small gain.", "The Curie–Weiss temperature is much rougher than an ordering temperature, and can have the wrong sign where couplings compete.", "A coupling's neighbours are the number of such pairs that an atom of its first site has, on average.", "With the same couplings, quantum spins S would have mean-field and Curie–Weiss temperatures (S + 1)/S times as large as these classical ones.", "The values leave out spin–orbit coupling.", "The remaining notes are on the crystal's structure and ground state.", "Without a U, the gap in r²SCAN+rVV10 of a compound with moments on an open d shell can be several times too narrow.", "r²SCAN+rVV10 can choose the wrong magnetic order, or give one to a crystal that really has none."], "structure": {"cell": {"a": 4.515, "b": 14.882, "c": 12.146}, "sites": [["La", "4a", 0, 0, 0], ["Mn", "4c", 0, 0.4655, 0.25], ["In", "4c", 0, 0.7576, 0.25], ["Te", "4c", 0, 0.0747, 0.25], ["Te", "8f", 0, 0.3577, 0.0709]], "relaxed_in": "r²SCAN+rVV10", "starting_structure": "a calculated one from the Open Quantum Materials Database"}, "values": {"neel_temperature_K": null, "mean_field_temperature_K": 139, "curie_weiss_temperature_K": -195, "model_keeps_the_order": false, "magnon_bandwidth_meV": null, "mean_spins_with_what_they_induce_μB": {"Mn": 4.92}, "chief_couplings": [{"pair": "Mn–Mn", "distance_Å": 4.51, "neighbours": 2, "spins": "opposed", "J_meV": -13.3}, {"pair": "Mn–Mn", "distance_Å": 6.16, "neighbours": 2, "spins": "parallel", "J_meV": -2.7}, {"pair": "Mn–Mn", "distance_Å": 7.64, "neighbours": 4, "spins": "opposed", "J_meV": -3.7}, {"pair": "Mn–Mn", "distance_Å": 7.78, "neighbours": 4, "spins": "half opposed", "J_meV": -0.6}, {"pair": "Mn–Mn", "distance_Å": 9.12, "neighbours": 4, "spins": "half opposed", "J_meV": -0.45}]}, "ground_state": {"method": "r²SCAN+rVV10", "program": "dft", "energy_above_hull_meV_per_atom": 105, "magnetic_order": "antiferromagnetic"}, "notes_on_the_results": {"notes": ["In this calculation it is an insulator.", "All of one atom's couplings add up to: Mn +36.0 meV. In such a sum each counts as positive where it favours this order. The model fades them out between 7 and 14 Å, and each sum is of the faded ones, though the chief couplings are given whole. In the model, parallel spins lie 43 meV per spin above this order, with the structure held.", "Cooling periodic samples in UppASD finds nothing that counts as another order, but minimising the model's energy in our own scripts finds a coplanar state, such as a spiral, 0.02 meV per spin below this order. That gain is 0.1% of that state's energy. In that state the Mn–Mn pairs at 7.78 Å that are parallel in this order have a mean cosine of −0.02, and the Mn–Mn pairs at 7.78 Å that are opposed in this order have a mean cosine of −0.02.", "In a classical Monte Carlo (UppASD) a sample that wasn't shaped for the lower state orders at 33 K, against 139 K in mean field. Since that state isn't the collinear order that was calculated, only the mean-field figure, which is nearly the same for both, is given as a value. In one direction the order has next to no stiffness, so the Monte Carlo's figure depends much on the shape of the sample that was simulated, and isn't given as a value.", "The response is on a k-mesh of 24 points, with a smearing of 0.05 eV.", "For Cr, Mn, Fe and Ni, r²SCAN's couplings are usually too strong (judging by Alaei et al., arXiv:2504.15764). Classical spins order too low, which partly hides that in the temperature."]}, "run_times": {"this_property": ["r²SCAN single point (24 atoms, 20 k-points, spin-polarised, light settings): 20 s on 16 vCPUs (Intel Xeon).", "r²SCAN single point with exchange couplings (24 atoms, 24 k-points, spin-polarised): 6.2 min on 16 vCPUs (Intel Xeon).", "UppASD, classical Heisenberg Monte Carlo temperature scan with the model's ground state and spin waves (4 spins and 100 couplings per cell, supercells of some thousands of spins): 2.1 min on 2 vCPUs (AMD EPYC).", "Together these used 1.8 vCPU-hours."]}}